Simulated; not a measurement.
{"formula": "Co2NiIrAl4", "space_group": "R-3m", "property": "magnetic moments under pressure", "method": {"name": "r²SCAN, from cells of slightly less and more volume with the shape and atoms relaxed, at 0 K", "program": "dft", "known_error": "In our tests of r²SCAN on three strongly magnetic metals, the net moment's fall with pressure was within 12% of the measured one in two of them, but three times too small in YFe₂, and in 29 crystals whose d ln m/d ln V was 1 or more, another meta-GGA found no magnetic order in half, and typically differed by a factor of two in the rest."}, "notes": ["The values leave out spin–orbit coupling.", "The remaining notes are on the crystal's structure and ground state.", "r²SCAN puts the magnetic metals Cr, Fe and Co too low in energy beside many of their compounds, so one that has been made can seem unstable, most of all where that element is among its competing phases.", "r²SCAN can give a metal moments that are too large, or that the real one lacks, and can choose the wrong order."], "caution": "The crystal's structure or ground state is in some doubt; see the notes after the results.", "values": {"log_moment_slope_with_log_volume": 1.61, "hydrostatic_bulk_modulus_GPa": 183}, "structure": {"cell": {"a": 4.107, "c": 20.118}, "sites": [["Co", "6c", 0, 0, 0.2512], ["Ni", "3a", 0, 0, 0], ["Ir", "3b", 0, 0, 0.5], ["Al", "6c", 0, 0, 0.1233], ["Al", "6c", 0, 0, 0.3735]], "relaxed_in": "r²SCAN", "starting_structure": "a calculated one from the Alexandria database"}, "ground_state": {"method": "r²SCAN", "program": "dft", "energy_above_hull_meV_per_atom": 6, "magnetic_order": "antiferromagnetic"}, "notes_on_the_results": {"notes": ["With 2% less and more volume (steps of 0.02 in ln V), and the shape and atoms relaxed, in the same magnetic order, the pressure changes by +3.81 and −3.49 GPa, which is a bulk modulus of 183 GPa. Each 1% of volume changes a by 0.33% and c by 0.34%.", "The integral of the spin density's size, which is 0.40 μB per atom, changes by −3.25% when squeezed and by +3.18% when stretched, so d ln m/d ln V is 1.61.", "The remaining notes are on the crystal's structure and ground state.", "In its magnetic order, a distortion strains the crystal by up to 0.4%, which is averaged out in the structure that is given."]}, "run_times": {"this_property": ["r²SCAN relaxation in a fixed cell, 7 runs (16 atoms, 432 k-points, spin-polarised): from 22 s (1 step) to 83 s (4 steps) on 16 vCPUs, summing to 5.0 min."]}}